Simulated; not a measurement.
{"formula": "LaNiIrGe2", "space_group": "I-4m2", "property": "magnetic ground state among collinear orders", "method": {"name": "r²SCAN", "program": "dft", "known_error": "On metals of V to Ni other than oxides and halides in our tests, it told rightly whether a magnet has a net moment or is an antiferromagnet in 82 of 96, made strong magnets' net moments 14% too large on average, and gave moments to 13 of 22 that have no magnetic order. Its competing phases and elements may have used any of our builds. Put on one zero, their energies agreed within 0.13 meV per atom in nine of ten, but about one magnetic run in fifty ended in another state."}, "notes": ["The moments are spins alone, and a site's is that within a sphere whose radius is about 0.4 of its atom's shortest bond.", "The values with spin–orbit coupling rest on a further run, with no atom moved and the spins started along c. All the others leave it out.", "The polarisation is averaged over about 0.1 eV.", "Moments that are too large can reverse the polarisation's sign, as they do in iron.", "In our tests r²SCAN made most magnetic metals' net moments too large, a few by over half. A weak moment can be several times too large, and even a large one may not be real."], "caution": "Some of these results are doubtful; see the notes after them.", "values": {"magnetic_order": "ferromagnetic", "kind_of_order_is_decided_in_this_method": true, "net_moment_μB_per_formula_unit": 0.8, "magnetisation_T": 0.1, "site_moments_μB": {"Ni": 0.53, "Ir": 0.2}, "spin_polarisation_at_fermi_level_percent": 17, "with_spin_orbit": {"sizes_of_spin_moments_μB": {"Ni": 0.51, "Ir": 0.19}, "net_spin_moment_μB_per_formula_unit": 0.77}, "without_it_on_the_same_k_points": {"sizes_of_spin_moments_μB": {"Ni": 0.52, "Ir": 0.19}, "net_spin_moment_μB_per_formula_unit": 0.78}, "list_of_orders": [{"order": "parallel spins", "energy_meV_per_magnetic_atom": 0}, {"order": "spins opposed in none of the Ni–Ni pairs at 4.15 Å, all of the Ir–Ni pairs at 5.27 Å and none of the Ni–Ni pairs at 5.88 Å", "energy_meV_per_magnetic_atom": 10.2}, {"order": "spins opposed in all of the Ni–Ni pairs at 4.15 Å and none at 5.88 Å (no moment on Ir)", "energy_meV_per_magnetic_atom": 10.7}]}, "structure": {"cell": {"a": 4.155, "c": 10.544}, "sites": [["La", "2a", 0, 0, 0], ["Ni", "2c", 0, 0.5, 0.25], ["Ir", "2d", 0, 0.5, 0.75], ["Ge", "4e", 0, 0, 0.3714]], "relaxed_in": "r²SCAN", "starting_structure": "a calculated one from the Alexandria database"}, "ground_state": {"method": "r²SCAN", "program": "dft", "energy_above_hull_meV_per_atom": 83}, "notes_on_the_results": {"notes": ["By their coarse meshes of k-points, the list's energies can be several meV off.", "The crystal lies 83 meV per atom above another structure of this formula, one built by analogy with a form of CeNiIrGe₂, in space group P4/nmm.", "This is the lowest state found from 11 collinear starts. The list's distances and energies, per Ni, are from rougher runs with fewer k-points, on the structure relaxed from parallel spins. With the full k-points, and relaxed only where that promised a gain, the best other state lies 6.5 meV per Ni higher. The list leaves out further states, from +30 up."]}}